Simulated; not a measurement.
{"formula": "InCl", "space_group": "P2_13", "property": "relaxed structure and ground state", "method": {"name": "r²SCAN", "program": "dft", "in_general": "The crystal is relaxed with density functional theory in a plane-wave PAW code, using r²SCAN, a meta-GGA functional, with spin. DFT starts from a learned potential's guess (PET-MAD or PET-OMat) where that lies near the starting structure, and from the starting structure too where the guess goes far. A few collinear magnetic orders are tried wherever a moment survives, and the relaxation keeps the starting symmetry unless such an order lowers it. All this is at 0 K, for perfectly ordered crystals, without zero-point energy, spin–orbit coupling, a Hubbard U or long-range dispersion forces."}, "values": {"volume_Å3_per_atom": 29.49, "density_g_per_cm3": 4.23, "formation_energy_eV_per_atom": -0.98, "cohesive_energy_eV_per_atom": 2.83, "band_gap_eV": 2.44, "least_direct_gap_eV": 2.44, "magnetic_order": "none"}, "structure": {"cell": {"a": 12.358}, "sites": [["In", "4a", 0.0334, 0.0334, 0.0334], ["In", "4a", 0.4661, 0.4661, 0.4661], ["In", "12b", 0.0291, 0.7504, 0.7838], ["In", "12b", 0.0228, 0.7605, 0.2825], ["Cl", "4a", 0.2076, 0.2076, 0.2076], ["Cl", "4a", 0.8034, 0.8034, 0.8034], ["Cl", "12b", -0.0107, 0.305, 0.9416], ["Cl", "12b", 0.0179, 0.3071, 0.4394]], "relaxed_in": "r²SCAN", "starting_structure": "a measured one from the Crystallography Open Database", "before_relaxation": {"space_group": "P2_13", "cell": {"a": 12.368}, "sites": [["In", "4a", 0.032, 0.032, 0.032], ["In", "4a", 0.469, 0.469, 0.469], ["In", "12b", 0.028, 0.752, 0.778], ["In", "12b", 0.0292, 0.7487, 0.2788], ["Cl", "4a", 0.2029, 0.2029, 0.2029], ["Cl", "4a", 0.7983, 0.7983, 0.7983], ["Cl", "12b", 0.004, 0.304, 0.9472], ["Cl", "12b", 0.0097, 0.3025, 0.45]]}}, "measured": ["Measured at an unlisted temperature: a = 12.368 Å (Acta Crystallographica 20, 905, 1966; COD 2310999). The relaxed volume is 0.2% smaller. In the measured cell, the relaxed fractional coordinates put every atom within 0.20 Å of its measured place."], "notes_on_the_results": {"notes": ["Relaxed InCl: space group P2_13, 64 atoms in the primitive cell, 29.49 Å³ per atom, 4.23 g/cm³", "Neighbours: In1 and In2 have 3 Cl at 2.89 to 2.90 Å and 3 In at 3.50 to 3.68 Å. In3 has 5 Cl (3 at 2.87 to 2.90 and 2 at 3.43 to 3.54 Å) and 3 In (1 at 3.50 and 2 at 3.61 Å) [1 more Cl at 3.67 Å]. In4 has 3 Cl (1 at 2.85, 1 at 2.92 and 1 at 3.01 Å) and 3 In (2 at 3.61 and 1 at 3.68 Å) [2 more Cl at 3.46 to 3.55 Å]. Cl1 has 6 In (3 at 2.92 and 3 at 3.43 Å). Cl2 and Cl4 have 3 In at 2.85 to 2.90 Å. Cl3 has 3 In (1 at 2.87, 1 at 2.90 and 1 at 3.01 Å).", "Formation energy: −0.980 eV per atom, from tetragonal In (space group I4/mmm) and Cl₂ molecules.", "Magnetism: no moments survive from a start with parallel spins.", "Band gap (r²SCAN): 2.44 eV, direct, at a point near k = (0.28, 0.03, 0). Here k is in the reciprocal axes of the conventional cell."]}, "run_times": {"this_calculation": ["The learned potential PET-MAD, first guess at the structure, which DFT may not use (64 atoms): 14 s on 4 vCPUs (AMD EPYC).", "r²SCAN single point (64 atoms, 2×2×2 k-mesh, spin-polarised): 38 s on 16 vCPUs (AMD EPYC).", "r²SCAN relaxation, 2 runs (64 atoms): 27 s (3×3×3 k-mesh, 2 steps) and 1.7 min (2×2×2 k-mesh, 9 steps) on 16 vCPUs (AMD EPYC).", "r²SCAN single point with band energies, 4 runs (64 atoms, 2×2×2 k-mesh): from 26 s (bands at 7 k-points) to 1.7 min (bands at 25 k-points) on 16 vCPUs, summing to 3.9 min.", "Together these used 1.8 vCPU-hours."]}}